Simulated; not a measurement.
{"formula": "Sc3PtGa3", "space_group": "C2/m", "property": "optical response and colour of a metal", "method": {"name": "r²SCAN", "program": "dft", "known_error": "In our tests on 21 metals, its reflectance near 633 nm missed the measured one by 4 percentage points in the median, but by 19 to 28 in copper, TiN and AuAl₂, and in an earlier test by 38 in VN."}, "notes": ["The spectrum is that of independent particles, without local fields or spin–orbit coupling. The free electrons' damping isn't calculated, but taken as 0.1 eV. The transitions between bands are smeared by 0.1 eV, and their lifetimes, which would smooth peaks and dips, are left out.", "A reflectance is a flat surface's at normal incidence, and the colour is that of its mirror reflection in daylight. They and ε are means over polarisations. The film is free-standing and has that mean ε, and the sunlight is AM1.5G. The sphere is far smaller than the wavelength, and a value for a range is a mean over photon energy.", "The lowest plasmon is taken as the first energy at which ε₁ rises through zero with an ε₂ under 2, or under 5 if that zero is sharp. The strongest peak of energy loss can lie far higher. Over 8 eV ε₁ often grazes zero, so the plasmon can be many eV wide, and another zero could have counted. Its energy hasn't been tested against measurement."], "structure": {"cell": {"a": 10.087, "b": 4.115, "c": 13.513, "beta": 108.61}, "sites": [["Sc", "4i", 0.0268, 0, 0.3786], ["Sc", "4i", 0.1054, 0, 0.9255], ["Sc", "4i", 0.2311, 0, 0.2313], ["Pt", "4i", 0.2581, 0, 0.6193], ["Ga", "4i", 0.3651, 0, 0.464], ["Ga", "4i", 0.3873, 0, 0.925], ["Ga", "4i", 0.4844, 0, 0.7739]], "relaxed_in": "r²SCAN", "starting_structure": "a guess, made by putting other elements into a known structure and scaling its cell"}, "values": {"unscreened_plasma_energy_of_free_electrons_eV": 2.92, "least_unscreened_plasma_energy_over_polarisations_eV": 1.96, "polarisation_of_plasmon_and_onset": "in the direction in which the crystal conducts best", "lowest_plasmon_eV": 14.18, "interband_onset_eV": null, "reflectance_percent": {"450 nm": 43, "550 nm": 50, "633 nm": 52, "650 nm": 54}, "permittivity_at_633_nm": {"ε1": -2.4, "ε2": 15}, "interband_ε2": {"0.5 eV": 53, "0.75 eV": 46, "1 eV": 38, "1.25 eV": 30, "1.5 eV": 23, "2 eV": 14, "3 eV": 10, "5 eV": 11}, "plasmonic_quality_−ε1/ε2_at_633_nm": 0.16, "colour_CIELAB": {"L*": 75, "a*": 0, "b*": 7, "C*": 7}, "sunlight_absorbed_by_an_opaque_piece_percent": 45, "daylight_through_a_10_nm_film_percent": 32, "width_of_hyperbolic_range_eV": 0.0, "absorption_of_a_small_sphere_in_water_um2_per_um3": {"400 to 700 nm": 20, "700 to 1350 nm": 5.7}, "mean_interband_ε2_from_800_to_2500_nm": 37}, "ground_state": {"method": "r²SCAN", "program": "dft", "energy_above_hull_meV_per_atom": 25, "magnetic_order": "none"}, "notes_on_the_results": {"notes": ["The free electrons' plasma energy is 2.92 eV (4.0 along b, 2.4 at 7° from a and 2.0 nearly perpendicular to the ab plane). The plasmon is given for light polarised in the direction in which the crystal conducts best. That polarisation's ε₁ first rises through zero at 2.50 eV, but with an ε₂ of 11 that is too damped to count as a plasmon. The lowest zero that is sharp, or has little loss, is the plasmon at 14.18 eV.", "Up to 8 eV, the mean ε₂ of the transitions between bands has a local peak of 11 at 4.9 eV. For light polarised in the direction in which the crystal conducts best, the ε₂ of the transitions between bands is already over 1 at 0.3 eV, the lowest energy that is looked at, so no onset is given. A clear window, in which it stays under 1 just above the plasmon, is looked for only where the plasmon lies under 5 eV.", "At 633 nm, depending on the polarisation, the reflectance runs from 49 to 56%, a contrast of 6 points by the unrounded values.", "The absorption of a small sphere of it in water has no strong, clear peak between 0.5 and 5 eV, but rises to 46 μm² per μm³ by 5 eV. The sphere's plasmon needs ε₁ near −3.5 and a small ε₂.", "From 0.3 eV, the lowest energy that is looked at, to 1.50 eV, ε₁ is negative for one polarisation and positive for another, and that is the widest of several such stretches. But to count as hyperbolic it has to be larger in size than ε₂ in both, and no such range is 0.05 eV wide. Within that stretch it comes nearest at 0.56 eV, where ε is −23 + 53i along b and 23 + 55i at 26° from a."]}, "run_times": {"this_property": ["r²SCAN single point with independent-particle optics (14 atoms, 288 k-points, 144-point k-mesh for the optics, 209 bands, k·p interpolation between the k-points): 75 s on 16 vCPUs (AMD EPYC)."]}}